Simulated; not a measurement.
{"formula": "Ni2Pd", "space_group": "Pnma", "property": "band gap", "method": {"name": "HSE06, without phonons or spin–orbit coupling", "program": "dft", "known_error": "In our tests HSE06 closed several narrow gaps, of up to 0.3 eV, and an optical one of 0.75 eV. A zero can also be false where the real crystal has a lower symmetry."}, "notes": ["The remaining notes are on the crystal's structure and ground state.", "r²SCAN can give a metal moments that are too large, or that the real one lacks, and can choose the wrong order."], "caution": "The crystal's structure or ground state is in some doubt; see the notes after the results.", "structure": {"cell": {"a": 4.507, "b": 4.226, "c": 7.668}, "sites": [["Ni", "4c", 0.1456, 0.25, 0.0079], ["Ni", "4c", 0.1843, 0.25, 0.325], ["Pd", "4c", 0.146, 0.25, 0.6544]], "relaxed_in": "r²SCAN", "starting_structure": "a calculated one from the Alexandria database"}, "values": {"band_gap_eV": 0.0}, "ground_state": {"method": "r²SCAN", "program": "dft", "energy_above_hull_meV_per_atom": 77, "band_gap_eV": 0.0, "magnetic_order": "ferromagnetic"}, "notes_on_the_results": {"notes": ["Neither spin has a gap at the Fermi level in HSE06.", "The remaining notes are on the crystal's structure and ground state.", "Another structure of this formula, one from Alexandria in space group I4/mmm, lies 30 meV per atom below the crystal."]}, "run_times": {"this_property": ["HSE06 single point with band energies (12 atoms, 108 k-points, bands at 14 k-points, spin-polarised): 3.5 min on 16 vCPUs (Intel Xeon).", "HSE06 single point (12 atoms, 108 k-points, spin-polarised): 1.7 min on 16 vCPUs (Intel Xeon).", "Together these used 83 vCPU-minutes."]}}